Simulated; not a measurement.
{"formula": "RaCo2(PO4)2", "space_group": "R-3", "property": "Bader charges", "method": {"name": "r²SCAN+U (U = 2.3 eV on Co), with Bader's analysis of the density", "program": "our DFT code", "known_error": "In our tests on over 100 crystals, our DFT code's and VASP's mean charges of an element differed by 0.01 e in the median, and by about 0.3 e at most, in perchlorates, where our DFT code's match a calculation with all the electrons."}, "notes": ["A Bader charge is not an oxidation state: in a salt it's usually smaller, and in an alloy it also counts how the atoms share the space.", "Our own script averages the atoms' charges, and gives any maximum of the density on a bond between two like atoms of a non-metal or metalloid to those atoms.", "The values leave out spin–orbit coupling.", "The remaining notes are on the crystal's structure and ground state.", "Nearly all the compounds of Ra from which the hull is built are copies of like elements' compounds, so a missing competing phase is likelier than usual.", "In our tests on oxides, the gap in r²SCAN with a U missed measured ones by 0.5 eV on average, and was about as often too wide as too narrow.", "r²SCAN+U can choose the wrong magnetic order, or give one to a crystal that really has none."], "caution": "The crystal's structure or ground state is in some doubt; see the notes after the results.", "values": {"mean_charges_e": {"Ra": 1.74, "Co": 1.46, "P": 3.85, "O": -1.54}, "mean_basin_volumes_Å3": {"Ra": 28.0, "Co": 8.7, "P": 2.8, "O": 14.2}}, "structure": {"cell": {"a": 4.878, "c": 23.94}, "sites": [["Ra", "3a", 0, 0, 0], ["Co", "6c", 0, 0, 0.1697], ["P", "6c", 0, 0, 0.4281], ["O", "6c", 0, 0, 0.3647], ["O", "18f", 0.0098, 0.3073, 0.5509]], "relaxed_in": "r²SCAN+U (U = 2.3 eV on Co)", "starting_structure": "a guess, made by putting other elements into another crystal's structure, with its cell estimated from like compounds, by learned potentials and a fit to DFT's volumes"}, "ground_state": {"method": "r²SCAN+U", "program": "our DFT code", "energy_above_hull_meV_per_atom": 0, "magnetic_order": "ferromagnetic", "kind_of_order_is_decided_in_this_method": false}, "notes_on_the_results": {"notes": ["The remaining notes are on the crystal's structure and ground state.", "The magnetic order is undecided, since the lowest states are too close to rank with confidence."]}, "run_times": {"this_property": ["Our DFT code, r²SCAN+U single point with Bader charges (13 atoms, 256 k-points, spin-polarised): 28 s on 16 vCPUs (Intel Xeon)."]}}